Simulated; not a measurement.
{"formula": "Ca2LaNbO6", "space_group": "Pc", "property": "point defect", "of": {"defect": "Ca vacancy", "site": ["Ca", "2a", 0.2284, 0.2478, 0.7461]}, "method": {"name": "HSE06 supercell at one k-point, with the atoms held where r²SCAN left them after a search in PBEsol, and corrected for its size", "program": "VASP 6.6.1, with our DFT code for the band gap and the permittivities, and pydefect 0.10.1 for the correction"}, "notes": ["At a charge of 0 or above, the vacancy's holes can bond the anions around it in many ways. So further starting structures brought those anions together, or moved one towards the empty site. The most promising new structures, if any, were also relaxed in r²SCAN, and count where it finds them clearly lower. A still lower one isn't ruled out.", "Only the nearest neighbours are listed, so longer bonds may be left out.", "In such a compound of Nb, HSE06's gap may be too wide as well as too narrow, and the levels' depths err with it.", "The remaining notes are on the crystal's structure and ground state.", "In a wide-gap oxide of Ti, V, Nb, Ta, Mo or W, the gap in r²SCAN is typically 0 to 15% below the measured edge of absorption, by our tests."], "caution": "Some of these results are doubtful; see the notes after them.", "values": {"host_band_gap_eV": 5.1, "stable_charges": [4, 2, -2], "further_charges_may_be_stable": true, "transition_levels": [{"charges": "+4/+2", "above_valence_band_eV": 0.99, "below_conduction_band_eV": 4.11}, {"charges": "+2/-2", "above_valence_band_eV": 1.33, "below_conduction_band_eV": 3.77}]}, "structure": {"cell": {"a": 5.658, "b": 5.903, "c": 9.924, "beta": 124.66}, "sites": [["Ca", "2a", 0, 0.1942, 0], ["Ca", "2a", 0.2284, 0.2478, 0.7461], ["La", "2a", 0.461, 0.3036, 0.4913], ["Nb", "2a", 0.7265, 0.2474, 0.2437], ["O", "2a", 0.0674, 0.0676, 0.2998], ["O", "2a", 0.3893, 0.4273, 0.1934], ["O", "2a", 0.4823, 0.0314, 0.6762], ["O", "2a", 0.617, 0.2978, 0.0165], ["O", "2a", 0.8454, 0.1949, 0.4751], ["O", "2a", 0.9694, 0.4706, 0.8139]], "relaxed_in": "r²SCAN", "starting_structure": "a guess, made by putting other elements into another crystal's structure, and relaxing or resizing it with learned potentials"}, "ground_state": {"method": "r²SCAN", "program": "our DFT code", "energy_above_hull_meV_per_atom": 0, "magnetic_order": "none"}, "notes_on_the_results": {"notes": ["Charges from +4 to −2 were calculated, in a supercell of 80 atoms whose images lie 11.3 Å apart. There, at one mean-value k-point, away from Γ, VASP relaxed 66 defect structures with PBEsol, and then, with r²SCAN, the best at each charge that the defect held. A relaxation stops, often at its first step in the second functional, once it is predicted to gain under 4 meV more in the first or 8 meV in the second, and that gain is counted. One that runs out of steps may have up to 50 meV left. The size correction (after Kumagai and Oba) uses a static permittivity of 25 to 46 by axis. Of two sites it is on the one that is lowest at a charge of −2, by 0.19 eV in PBEsol. Its other charges were started only there, and on another site its levels may differ.", "VASP then ran HSE06 on seven of the defect's structures and on the perfect cell, with the atoms held. Those are the states that were stable in r²SCAN or might become so, and the hybrid hasn't tested any other charge. The valence-band top is the perfect cell's highest level, moved by r²SCAN's step from its k-point to the true top, and the gap of 5.1 eV is HSE06's by our DFT code.", "As the Fermi level rises through the gap, the defect's charge goes from +4 to +2, then −2. (+4/+2) lies 0.99 eV above the valence-band top and 4.11 eV below the conduction-band bottom. It takes more than one electron at once, but there the charge +3 lies 0.06 eV higher, so near that a negative U isn't shown. (+2/−2) lies 1.33 eV above the valence-band top and 3.77 eV below the conduction-band bottom. It takes more than one electron at once (negative U), and there the charge +1 lies 0.12 eV higher, 0 lies 0.32 eV higher and −1 lies 0.40 eV higher.", "Counting from the valence-band top, the study from r²SCAN's energies, in the same gap, has (+4/+3) at 0.97 eV; (+3/+2) at 1.00 eV; (+2/−2) at 1.24 eV.", "At a charge of −2, its 6 nearest O (at first 2.27 to 2.33 Å away) move about 0.1 Å outwards. At a charge of +2, one O atom nearby moves 2.0 Å, and then has 2 O at 1.47 Å. At a charge of +4, one O atom nearby moves 1.6 Å towards the site, and then has 2 O at 1.40 to 1.64 Å, while one other O atom moves 1.5 Å towards the site, and 4 atoms have between them formed 2 O–O bonds of 1.40 Å.", "At a charge of +3, HSE06 leaves a force of 1.8 eV/Å, net of any in the perfect cell, on an atom of a localised state that misses being stable by 0.06 eV, so that state might gain up to some tenths of an eV by relaxing.", "The study in r²SCAN has these doubts, which the hybrid hasn't tested. With the Fermi level at the conduction-band bottom, La on Ca's site and a distant vacancy of La together cost 0.6 eV less, so there this vacancy may turn into such a pair."], "on_the_method": {"known_error": "This sort of defect wasn't checked systematically, but donors' levels deeper than 0.1 eV were 0.3 eV from measured ones on average, and anion vacancies' 0.5 eV."}}, "run_times": {"this_property": ["Our DFT code, r²SCAN single point (20 atoms, 36 k-points): 14 s on 4 vCPUs (AMD EPYC).", "Our DFT code, HSE06 single point with band energies (20 atoms, 24 k-points, bands at 3 k-points): 99 s on 16 vCPUs (AMD EPYC).", "Our DFT code, r²SCAN single point with band energies (20 atoms, 80 k-points, bands at 4 k-points): 27 s on 4 vCPUs (AMD EPYC).", "Our DFT code, r²SCAN DFPT Γ-point phonons, permittivity and Born charges with their ground state (20 atoms, 36 k-points, further k-points of its own for the field's response): 48 s on 16 vCPUs (AMD EPYC).", "pydefect, finite-size charge corrections, 68 runs: 2 to 5 s each on 4 vCPUs, summing to 3.1 min.", "Its runs, timed or not, include those on the perfect crystal, and the semilocal search for the defect's structures."]}}